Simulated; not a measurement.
{"formula": "PrHo3S6", "space_group": "P2_1/m", "property": "point defect", "of": {"defect": "F on S's site", "site": ["S", "2e", 0.4778, 0.25, 0.1115]}, "method": {"name": "r²SCAN supercell at one k-point, searched from several starting structures in PBEsol, corrected for its size, and set against HSE06's band edges", "program": "VASP 6.6.1, with our DFT code for the band edges and the permittivity, and pydefect 0.10.1 for the correction"}, "notes": ["The competing phases have Pr only as trivalent, so a real phase with another valence could raise the defect's least cost.", "Only the nearest neighbours are listed, so longer bonds may be left out.", "The remaining notes are on the crystal's structure and ground state.", "Pr and Ho are calculated as trivalent, with their 4f electrons held in the core, so those moments and levels are left out. Their PAW files are pslibrary's, regenerated with an added f projector that was set by agreement with VASP.", "The gap in r²SCAN is typically 20 to 30% too narrow, by our tests."], "caution": "Some of these results are doubtful; see the notes after them.", "values": {"host_band_gap_eV": 1.79, "stable_charges": [1, 0], "further_charges_may_be_stable": true, "transition_levels": [{"charges": "+1/0", "above_valence_band_eV": 1.75, "below_conduction_band_eV": 0.04, "kind": "shallow donor"}], "formation_energy_with_fermi_level_at_valence_band_top_eV": {"+1": -1.25, "0": 0.5}, "formation_energy_with_fermi_level_in_mid_gap_eV": -0.36, "growth_for_these_energies": {"favours_the_defect": "most", "chemical_potentials_from_elements_at_0_K_eV": {"F": -5.03, "S": -1.97}, "in_equilibrium_with": ["solid HoSF from the Materials Project", "solid Pr₄Ho₁₁S₂₂ from the Materials Project"]}}, "structure": {"cell": {"a": 11.043, "b": 3.979, "c": 11.321, "beta": 108.8}, "sites": [["Pr", "2e", 0.0497, 0.25, 0.1954], ["Ho", "2e", 0.1615, 0.25, 0.5871], ["Ho", "2e", 0.4421, 0.25, 0.3328], ["Ho", "2e", 0.6797, 0.25, 0.0019], ["S", "2e", 0.1195, 0.25, 0.9635], ["S", "2e", 0.3943, 0.25, 0.558], ["S", "2e", 0.4778, 0.25, 0.1115], ["S", "2e", 0.7332, 0.25, 0.7715], ["S", "2e", 0.8024, 0.25, 0.2514], ["S", "2e", 0.918, 0.25, 0.5928]], "relaxed_in": "r²SCAN", "starting_structure": "a calculated one from the Materials Project"}, "ground_state": {"method": "r²SCAN", "program": "our DFT code", "energy_above_hull_meV_per_atom": 0, "magnetic_order_without_4f_moments": "none"}, "notes_on_the_results": {"notes": ["Charges from +1 to −1 were calculated, in a supercell of 60 atoms whose images lie 11.0 Å apart. There, at one mean-value k-point, away from Γ, VASP relaxed twelve defect structures with PBEsol, and then, with r²SCAN, the best at each charge that the defect held. A relaxation stops, often at its first step in the second functional, once it is predicted to gain under 4 meV more in the first or 8 meV in the second, and that gain is counted. One that runs out of steps may have up to 50 meV left. The size correction (after Kumagai and Oba) uses a static permittivity of 14.3 to 17.0 by axis. Of three sites it is on the one that is lowest at a charge of +1, by 0.26 and 0.76 eV in PBEsol. Its other charges were started only there, and on another site its levels may differ. Of the six sites that S has, only three were calculated.", "Aligned by the mean electrostatic potential, HSE06's valence-band top lies 0.36 eV below r²SCAN's, and its conduction-band bottom 0.10 eV above r²SCAN's, whose gap is 1.33 eV with the supercell's settings. The 4f electrons of Pr and Ho are held in the core, so any band edge, level or trapping that they would bring is left out. Unless it is said below, a deep level stays put while those edges move, so its depth changes by that edge's shift.", "The level (+1/0) is shallow: no deeper state of its electron was found by a search that began in PBEsol, and a hydrogen-like model with a calculated band mass of 0.69 free-electron masses binds it by roughly 0.039 eV.", "At a charge of +1, it has 3 Ho at 2.34 to 2.46 Å, where S had 4 Ho at 2.66 to 2.88 Å (of which 1 Ho is now 3.81 Å away), and lies 0.7 Å off the site.", "At a charge of −1 the extra electrons spread widely from each of the search's usual starting structures that settled in PBEsol, whose conduction band lies too low. So four distorted starting structures were relaxed again at a k-point where that band lies 0.63 eV higher. None gave a settled structure with those electrons localised in the gap. A DX centre isn't ruled out.", "F₂ is taken as no richer than at 1000 K and 1 bar, and all else is at 0 K. With the Fermi level less than 1.25 eV above the valence-band top its energy is below zero, so it would form until it had pushed the Fermi level back."], "on_the_method": {"known_error": "Twenty donors' levels were 0.15 eV from measured ones on average, but the seven deeper than 0.1 eV were 0.4 off and the worst 1.4; formation energies were 0.5 eV off for Schottky and Frenkel pairs, nearly all in halides, and a like calculation of neutral oxygen vacancies was 0.8 eV off."}}, "run_times": {"this_property": ["Our DFT code, r²SCAN single point (20 atoms, 20 k-points): 22 s on 4 vCPUs (Intel Xeon).", "Our DFT code, HSE06 single point (20 atoms, 36 k-points): 8.8 min on 32 vCPUs (Intel Xeon).", "Our DFT code, r²SCAN single point with band energies (20 atoms, 48 k-points, bands at 4 k-points): 11 s on 16 vCPUs (Intel Xeon).", "Our DFT code, r²SCAN DFPT Γ-point phonons, permittivity and Born charges with their ground state (20 atoms, 48 k-points, 336-point k-mesh for the field's response in a reduced basis): 14 min on 16 vCPUs (AMD EPYC).", "pydefect, finite-size charge corrections, 11 runs: 2 to 3 s each on 4 vCPUs (AMD EPYC), summing to 30 s.", "Its runs, timed or not, include those on the perfect crystal, and any on an element, but not those behind its hull of competing phases."]}}